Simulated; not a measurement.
{"stack_from_the_bottom_up": "Ru(0001) | Mo(110), in a second orientation", "subject": "The electrical resistance and the adhesion of a clean, sharp join of two conductors, as at the floor of a via in a chip's wiring.", "series": ["Sharp joins of Mo and Ru (what changes is their faces or their orientation, and with those the strains of the match)"], "method": {"structure": "Plane-wave PAW r²SCAN in our DFT code, at 0 K, with a smooth cutoff centred on 450 eV and no spin–orbit coupling. The slab has 115 atoms and 77 Å², with vacuum beyond it and a dipole correction. Its crystals share one plane lattice, at which each bulk was relaxed along the normal. Each lead's outer planes keep that bulk's spacing, and the upper ones move as one block. The rest was relaxed with 12 k-points in the plane and 0.2 eV of Gaussian smearing, without spin.", "search": "The learned potentials PET-MAD-XS and PET-MAD proposed forms, in 360 relaxations and short anneals. Those varied each crystal's translation and twin, and the number of each lead's atoms at its face (by whole formula units), which come from or go to its bulk. 2 of 2 independent searches ended within 0.01 J/m² of PET-MAD's lowest. r²SCAN relaxed 4 forms, and the lowest that kept both leads' crystals whole is given. The faces, their terminations and orientation, and the repeat were chosen, and not searched. The interfaces were kept sharp, so mixing and reaction weren't tried.", "resistance": "Landauer transmission at zero bias between two semi-infinite perfect crystals, from plane-wave PAW DFT in our DFT code, in r²SCAN, PBEsol and LAK (the meta-GGA of Lebeda, Aschebrock and Kümmel), all on one structure. The junction's potential comes from a slab of 230 atoms, with about 15 Å or more of each crystal, k-points that span 38 Å or more, a Gaussian smearing of 0.1 eV and no search for lower electronic states. Each crystal's potential comes from a bulk run of its own. The plane waves fade out smoothly around 450 eV in r²SCAN, 360 eV in PBEsol and 570 eV in LAK. The conductance per area, G, is averaged over the electrons' energies at 300 K, with the atoms at rest, and is summed over 62 inequivalent k-points in r²SCAN, on a fixed mesh of 12×10. With G₁ and G₂ the perfect crystals' ballistic conductances, the specific resistance is 1/G − (1/G₁ + 1/G₂)/2, a formula that takes the arriving electrons' directions to be randomised. 1 fΩ m² is 10⁻¹⁵ Ω m².", "adhesion": "The work of adhesion parts two materials. A bare lead is left with a perfect, pure face, for which any atoms come from or go to its bulk. Each half keeps the stack's plane lattice, and was shaken and relaxed by r²SCAN, with no search for reconstructions. The energies are single points with 24 k-points and 0.15 eV of smearing, extrapolated to none, each with a search for lower electronic states, which tries other magnetic orders in r²SCAN only. PBEsol and RPBE use r²SCAN's structures, scaled evenly to their own mean volume of the two leads."}, "checks_and_errors": {"resistance": "This method missed its lab check. On sharp joins of 27 pairs of elemental metals, the main method differed from the resistances measured in cold, mostly sputtered multilayers by a factor of 1.8 on average, with 16 too high, and several off by over threefold. A magnet counted by a quarter of the sum of its two spins' resistances. Without the 4 pairs that mix most in those samples the mean factor was 1.6. Where two pairs' measurements differ by over 75%, it ordered them rightly 83% of the time. Through a layer of h-BN it was many orders of magnitude under the one measurement, whose transferred sheet may not have been in clean contact. We found no usable measurement for a conducting liner, a residue or a compound's join. As a second code, SIESTA with TBtrans repeated 88 of our smaller junctions in PBEsol, on the same structures and by the same formula. Of those, 53 had a liner or residue, and 81 were drawn at random. It gave no result on 2 more. It hadn't finished 2 more. Our DFT code's whole resistance differed from SIESTA's by a median 1.9%, and by at most 17%.", "adhesion": "Works of adhesion missed our lab check, on 12 similar pairs, nearly all with Cu. Clean cells at 0 K differed from the measurements, most of which were made hot, by 99% of their size on average (10 too high).", "our_tests_of_these_stacks": "In 12 stacks, longer leads with refined k-points moved the resistance by under 4%, but by 9% through graphene. In eight, denser k-points moved the work by under 1%. Relaxing 4 Å more of each lead moved the work by up to 3%, and the resistance by up to 4% in six joins and by 5, 9 and 21% through three crystalline films. In 12 joins drawn at random, a search of twice the effort from another seed found a form over 0.01 J/m² lower once, by 0.02 J/m². Another orientation can change both values far more.", "limits": "A real join is often rough, mixed or contaminated. A small repeat has no widely spaced misfit dislocations, and fixes the crystals' orientation and strain."}, "layers_in_r²SCAN": {"lower Ru": {"crystal": "hcp", "surface_cells": 12, "principal_strains_in_the_plane_percent": [2.0, -1.2], "strain_along_the_normal_percent": -0.2}, "upper Mo": {"crystal": "bcc", "surface_cells": 11, "principal_strains_in_the_plane_percent": [1.2, -2.0], "strain_along_the_normal_percent": 0.2, "least_angle_between_its_closest_rows_and_those_of_the_crystal_below_deg": 14}, "atoms_added_to_the_lower_and_the_upper_lead's_perfect_face": [0, 0]}, "resistance": {"by_method": {"r²SCAN": {"specific_resistance_fOhm_m2": 0.876, "conductance_per_fOhm_m2": 0.625, "perfect_crystal's_ballistic_conductance_per_fOhm_m2": {"lower Ru": 1.67, "upper Mo": 1.18}, "percent_of_channels_reflected": {"lower Ru": 62.7, "upper Mo": 46.9}, "percent_that_must_reflect_for_want_of_a_channel_at_the_same_wavevector_of_this_cell": {"lower Ru": 30.0, "upper Mo": 1.0}, "change_in_the_resistance_on_every_other_k_point_percent": 1.8}, "PBEsol": {"specific_resistance_fOhm_m2": 0.84, "conductance_per_fOhm_m2": 0.6435, "perfect_crystal's_ballistic_conductance_per_fOhm_m2": {"lower Ru": 1.66, "upper Mo": 1.21}, "percent_of_channels_reflected": {"lower Ru": 61.3, "upper Mo": 46.9}, "percent_that_must_reflect_for_want_of_a_channel_at_the_same_wavevector_of_this_cell": {"lower Ru": 28.0, "upper Mo": 1.0}, "change_in_the_resistance_on_every_other_k_point_percent": 1.6}, "LAK": {"specific_resistance_fOhm_m2": 0.923, "conductance_per_fOhm_m2": 0.6014, "perfect_crystal's_ballistic_conductance_per_fOhm_m2": {"lower Ru": 1.68, "upper Mo": 1.13}, "percent_of_channels_reflected": {"lower Ru": 64.3, "upper Mo": 46.8}, "percent_that_must_reflect_for_want_of_a_channel_at_the_same_wavevector_of_this_cell": {"lower Ru": 33.0, "upper Mo": 0.0}, "change_in_the_resistance_on_every_other_k_point_percent": 1.0}}, "range_across_methods_as_percent_of_their_mean": 9.4, "what_it_adds_to_a_via_of_10_by_10_nm_in_r²SCAN_ohm": 8.76, "specific_resistance_if_the_join_scattered_every_electron_at_random_from_r²SCAN's_leads_fOhm_m2": 0.724}, "adhesion": {"lower Ru | upper Mo": {"work_of_adhesion_J_m2": {"r²SCAN": 4.97, "PBEsol": 5.25, "RPBE": 4.23}, "work_functions_of_the_parted_faces_in_r²SCAN_eV": {"lower half": 4.94, "upper half": 4.56}}}, "other_low_forms": [{"r²SCAN_energy_over_the_given_form_J_m2": 0.027, "r²SCAN_specific_resistance_fOhm_m2": 0.872}], "with_copper_for_comparison": {"Cu(111) | Ru(0001)": {"specific_resistance_fOhm_m2": {"r²SCAN": 1.05, "PBEsol": 1.06, "LAK": 1.04}, "work_of_adhesion_J_m2": {"r²SCAN": 3.33, "PBEsol": 3.56, "RPBE": 2.57}}, "Cu(111) | Mo(110)": {"specific_resistance_fOhm_m2": {"r²SCAN": 1.46, "PBEsol": 1.39, "LAK": 1.53}, "work_of_adhesion_J_m2": {"r²SCAN": 3.58, "PBEsol": 3.82, "RPBE": 2.85}}}, "bonds_and_charges_in_r²SCAN": {"lower Ru | upper Mo": {"spacing_of_the_two_first_layers_A": 2.27, "their_ranges_of_heights_A": [0.11, 0.12], "pairs_of_the_two_materials": {"Ru-Mo": {"shortest_A": 2.44, "within_3.48_A": {"per_nm2": 50.9, "mean_A": 2.91}}}, "atoms_at_the_interface": {"lower Ru": {"Ru": {"atoms": 12, "mean_bader_charge_e": -0.2}}, "upper Mo": {"Mo": {"atoms": 11, "mean_bader_charge_e": 0.21}}}}, "the leads' deeper relaxed planes": {"lower Ru": {"Ru": {"atoms": 24, "mean_bader_charge_e": 0.0}}, "upper Mo": {"Mo": {"atoms": 22, "mean_bader_charge_e": 0.01}}}, "net_bader_charge_e_per_nm2": {"lower Ru": -3.1, "upper Mo": 3.1}}, "structure": {"about": "The relaxed slab. Its first 24 atoms and its next 22 are perfect crystal, which the lower and the upper lead continue.", "cell_A": [[8.1493, 0.0, 0.0], [-0.3032, 9.4003, 0.0], [0.0, 0.0, 33.0]], "atoms_A": [["Ru", 0.006, 0.0, 8.626], ["Ru", 6.721, 2.35, 8.626], ["Ru", 5.287, 4.7, 8.626], ["Ru", 3.853, 7.05, 8.626], ["Ru", 2.722, 0.0, 8.626], ["Ru", 1.288, 2.35, 8.626], ["Ru", -0.146, 4.7, 8.626], ["Ru", 6.569, 7.05, 8.626], ["Ru", 5.439, 0.0, 8.626], ["Ru", 4.005, 2.35, 8.626], ["Ru", 2.571, 4.7, 8.626], ["Ru", 1.137, 7.05, 8.626], ["Ru", 1.075, 8.617, 6.5], ["Ru", -0.056, 1.567, 6.5], ["Ru", 6.659, 3.917, 6.5], ["Ru", 5.225, 6.267, 6.5], ["Ru", 3.791, 8.617, 6.5], ["Ru", 2.66, 1.567, 6.5], ["Ru", 1.226, 3.917, 6.5], ["Ru", -0.208, 6.267, 6.5], ["Ru", 6.507, 8.617, 6.5], ["Ru", 5.377, 1.567, 6.5], ["Ru", 3.943, 3.917, 6.5], ["Ru", 2.509, 6.267, 6.5], ["Mo", 0.753, 4.208, 23.969], ["Mo", 6.735, 2.498, 23.969], ["Mo", 4.568, 0.789, 23.969], ["Mo", 2.097, 8.48, 23.969], ["Mo", -0.07, 6.771, 23.969], ["Mo", 5.911, 5.062, 23.969], ["Mo", 3.744, 3.353, 23.969], ["Mo", 1.577, 1.644, 23.969], ["Mo", 7.255, 9.335, 23.969], ["Mo", 5.088, 7.626, 23.969], ["Mo", 2.92, 5.917, 23.969], ["Mo", 2.249, 3.78, 26.202], ["Mo", 0.081, 2.071, 26.202], ["Mo", 6.063, 0.362, 26.202], ["Mo", 3.592, 8.053, 26.202], ["Mo", 1.425, 6.344, 26.202], ["Mo", 7.407, 4.635, 26.202], ["Mo", 5.239, 2.926, 26.202], ["Mo", 3.072, 1.216, 26.202], ["Mo", 0.601, 8.908, 26.202], ["Mo", 6.583, 7.198, 26.202], ["Mo", 4.416, 5.489, 26.202], ["Ru", 1.199, 8.536, 14.991], ["Ru", 7.994, 1.509, 14.944], ["Ru", 6.581, 3.867, 15.003], ["Ru", 5.213, 6.297, 14.998], ["Ru", 3.846, 8.681, 14.96], ["Ru", 2.557, 1.628, 14.955], ["Ru", 1.124, 3.898, 15.053], ["Ru", 7.921, 6.277, 15.059], ["Ru", 6.593, 8.575, 15.008], ["Ru", 5.308, 1.619, 14.981], ["Ru", 3.945, 3.858, 15.046], ["Ru", 2.582, 6.227, 15.048], ["Ru", -0.261, 9.371, 12.862], ["Ru", 6.694, 2.35, 12.856], ["Ru", 5.271, 4.711, 12.888], ["Ru", 3.861, 7.065, 12.881], ["Ru", 2.74, 0.003, 12.861], ["Ru", 1.236, 2.374, 12.864], ["Ru", 7.982, 4.714, 12.883], ["Ru", 6.586, 7.047, 12.852], ["Ru", 5.468, -0.008, 12.829], ["Ru", 3.969, 2.354, 12.855], ["Ru", 2.548, 4.694, 12.9], ["Ru", 1.153, 7.025, 12.882], ["Ru", 1.092, 8.605, 10.743], ["Ru", 8.088, 1.565, 10.738], ["Ru", 6.65, 3.92, 10.752], ["Ru", 5.225, 6.265, 10.748], ["Ru", 3.799, 8.616, 10.741], ["Ru", 2.645, 1.576, 10.744], ["Ru", 1.212, 3.928, 10.755], ["Ru", -0.204, 6.267, 10.75], ["Ru", 6.519, 8.613, 10.746], ["Ru", 5.365, 1.572, 10.751], ["Ru", 3.932, 3.925, 10.767], ["Ru", 2.513, 6.263, 10.765], ["Mo", 4.403, 5.476, 17.312], ["Mo", 2.338, 3.774, 17.265], ["Mo", 0.161, 2.148, 17.292], ["Mo", 6.035, 0.347, 17.189], ["Mo", 3.541, 7.967, 17.298], ["Mo", 1.354, 6.366, 17.266], ["Mo", 7.47, 4.649, 17.287], ["Mo", 5.289, 2.966, 17.299], ["Mo", 3.19, 1.146, 17.259], ["Mo", 0.449, 8.971, 17.279], ["Mo", 6.535, 7.146, 17.272], ["Mo", 5.918, 5.063, 19.532], ["Mo", 3.758, 3.332, 19.517], ["Mo", 1.592, 1.647, 19.497], ["Mo", 7.241, 9.342, 19.507], ["Mo", 5.078, 7.628, 19.513], ["Mo", 2.909, 5.893, 19.523], ["Mo", 0.771, 4.23, 19.521], ["Mo", 6.749, 2.496, 19.509], ["Mo", 4.578, 0.779, 19.504], ["Mo", 2.078, 8.477, 19.497], ["Mo", -0.081, 6.787, 19.515], ["Mo", 7.408, 4.634, 21.738], ["Mo", 5.24, 2.923, 21.736], ["Mo", 3.074, 1.209, 21.737], ["Mo", 0.601, 8.914, 21.737], ["Mo", 6.583, 7.2, 21.738], ["Mo", 4.415, 5.487, 21.736], ["Mo", 2.251, 3.776, 21.744], ["Mo", 0.083, 2.074, 21.731], ["Mo", 6.062, 0.363, 21.731], ["Mo", 3.59, 8.047, 21.732], ["Mo", 1.422, 6.349, 21.743]]}, "run_times": ["r²SCAN relaxation of a bulk crystal, in our DFT code, 2 runs (1 to 2 atoms): 4 to 7 s each on 8 vCPUs (AMD EPYC).", "r²SCAN relaxation of the bulk crystals on their common plane lattice, in our DFT code (2 atoms): 33 s on 16 vCPUs (AMD EPYC).", "search for the stack's forms with the learned potentials PET-MAD-XS and PET-MAD, 2 runs (115 atoms): 352 to 399 s each on 16 vCPUs (AMD EPYC).", "r²SCAN relaxation of the stack, in our DFT code, 4 runs (114 to 115 atoms): 404 to 2,164 s each on 16 vCPUs (AMD EPYC, Intel Xeon).", "r²SCAN single point of a strained bulk crystal, in our DFT code (2 atoms): 41 s on 16 vCPUs (AMD EPYC).", "r²SCAN single point, in our DFT code, 2 runs (115 atoms): 59 to 61 s each on one H100.", "r²SCAN relaxation of one of the parted halves, in our DFT code, 2 runs (55 to 60 atoms): 88 to 100 s each on 16 vCPUs (AMD EPYC).", "r²SCAN single point, in our DFT code, 2 runs (55 to 60 atoms): 749 to 769 s each on 16 vCPUs (AMD EPYC).", "PBEsol relaxation of a bulk crystal, in our DFT code, 2 runs (1 to 2 atoms): 6 to 10 s each on 8 vCPUs (AMD EPYC).", "PBEsol single point, in our DFT code, 2 runs (55 to 60 atoms): 323 to 547 s each on 16 vCPUs (AMD EPYC, Intel Xeon).", "RPBE relaxation of a bulk crystal, in our DFT code, 2 runs (1 to 2 atoms): 6 to 7 s each on 8 vCPUs (AMD EPYC).", "RPBE single point, in our DFT code, 2 runs (55 to 60 atoms): 285 to 358 s each on 16 vCPUs (AMD EPYC).", "PBEsol single point, in our DFT code (115 atoms): 37 s on one H100.", "RPBE single point, in our DFT code (115 atoms): 36 s on one H100.", "r²SCAN transmission in our DFT code, 2 runs (230 atoms): 136 s each on one H100.", "PBEsol transmission in our DFT code (230 atoms): 109 s on one H100.", "LAK transmission in our DFT code (230 atoms): 172 s on one H100."]}